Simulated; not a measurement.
{"pair": "Ar–Se", "atomic_numbers": [18, 34], "series": ["Short-range repulsion between Ar and another atom", "Short-range repulsion between Se and another atom"], "about": "The energy of two neutral atoms as they're pushed together, over that of the separate atoms in the same method. It sets how an ion scatters and slows in plasma etching, sputtering and implantation. Each value is that of the lowest electronic state found with the nuclei at rest. A real collision can be too fast to stay in that state, and can eject electrons, and in a solid the neighbours change the last few eV.", "method": "All-electron calculations in PySCF, spin-unrestricted, with scalar relativity (spin-free X2C), Gaussian nuclei, density fitting and no spin–orbit coupling. The basis is Dyall's uncontracted all-electron triple-zeta one, to which we added even-tempered diffuse functions, and d and f functions in its gaps. It has no counterpoise correction. Of the functionals, r²SCAN is the main one, and only ωB97M-V has a term for dispersion.", "search": "At each distance r²SCAN searched the spins and the numbers of filled σ, π, δ and φ orbitals, in the like double-zeta basis, with real orbitals and the symmetry C2v. It moved one electron at a time, tried the neighbouring distances' configurations and orbitals, and tried opposite spins on the two atoms. The other methods ranked up to twelve of its configurations within 2 eV of its lowest, in that basis. Its own lowest few and each of theirs were then run in the triple-zeta basis, where each method gives its lowest. They all start from r²SCAN's orbitals, so they can miss a state that it puts higher or lacks, as where Hartree–Fock would part the two spins further, or slide into another of the same symmetry. No solution's stability was tested, so one may be a saddle point, and too high. For each free atom, up to eight within 2 eV were run in every method. A d-block atom was also run from every high-spin filling of its s and d orbitals, and of their hybrids. Under about 100 eV, Hartree–Fock then made a like search of its own for the pair, and gives the lower of its two results. MP2 and CCSD(T) weren't run on that search's states.", "correlated_methods": "CCSD(T) is unrestricted MP2 in the triple-zeta basis, plus the difference between CCSD(T) and MP2 in the double-zeta one, without its highest empty orbitals. For the pair it's the lowest over the configurations that are lowest in r²SCAN, ωB97M-V or MP2. A run with an amplitude over 0.6 has broken down, and isn't counted, for the pair or for an atom. CCSD(T) also needs the same Hartree–Fock determinant in both bases. So under 100 eV it isn't given where a jump in the difference between their MP2 correlation energies suggests otherwise, as at about 0.2% of points. MP2 and CCSD(T) correlate the outer 24 of the 52 electrons, and are given only at distances where a gap still lies between those and the rest. In MP2 tests of four heavy pairs that freeze shallow shells, that raised the repulsion by up to 4% at 20 to 110 eV, and by up to 16% at a few eV.", "formulas": "ZBL, Kr–C and Molière aren't calculations of this pair. They're the general screened Coulomb formulas that simulators of sputtering and implantation use, with the last two on Firsov's screening length, as in SDTrimSP's manual (Mutzke et al., report IPP 2019-02).", "numerical_checks": "A sample of 89 pairs was searched again, about twice as widely. Atoms with open d shells are the hardest to search, and there is one such atom in 39 of those pairs, and two in 14. Of the sample's 1845 distances, the second search was over 0.05 eV lower at 5 (at worst by 0.08 eV, for Mg–La at 2.2 Å, or 4% of its energy of 2.11 eV), and the first at 4 (at worst by 0.12 eV, for Br–Zr at 2 Å, or 7.1% of its energy of -1.67 eV). At 24 test geometries of 12 pairs, a much finer grid, exact integrals on the same density, and dropping fewer nearly dependent functions each moved r²SCAN's repulsion by at most 0.004 eV, and at most 0.7%.", "lab_check": "This sort of pair hasn't been checked against measurements, which we have only for pairs of noble gases. Pairs of noble gases missed our check against 26 curves of 14 pairs, which were fitted to the scattering of fast beams between 1954 and 1974, and mostly come from one review (Leonas, Sov. Phys. Usp. 15, 266 (1973)). At the middles of those curves, from 0.4 to 78 eV, r²SCAN's closest approach is off by a mean 5.4% (the mark was 5%, the signed mean is +3.7% and the worst 13%), CCSD(T)'s by 5.4% and the ZBL formula's by 9.7%. In its changes between pairs, of a mean 0.61 Å, r²SCAN is off by 21% (the mark was a third), with the right sign in 219 of the 222 over 0.1 Å.", "free_atoms_in_r²SCAN": {"Ar": {"spin": 0, "highest_filled_level_eV": -10.71}, "Se": {"spin": 2, "highest_filled_level_eV": -5.98}}, "energies_eV": [{"distance_Å": 0.2, "r²SCAN": 11288.1, "LDA": 11265.8, "PBE0": 11284.3, "ωB97M-V": 11289.9, "Hartree–Fock": 11303.9, "ZBL": 11049.7, "Kr–C": 11036.7, "Molière": 10708.2}, {"distance_Å": 0.25, "r²SCAN": 6906.8, "LDA": 6889.6, "PBE0": 6903.8, "ωB97M-V": 6908.3, "Hartree–Fock": 6917.0, "ZBL": 6827.4, "Kr–C": 6892.8, "Molière": 6825.3}, {"distance_Å": 0.3, "r²SCAN": 4481.1, "LDA": 4467.1, "PBE0": 4478.7, "ωB97M-V": 4482.6, "Hartree–Fock": 4488.9, "ZBL": 4464.1, "Kr–C": 4554.9, "Molière": 4645.3}, {"distance_Å": 0.35, "r²SCAN": 3073.0, "LDA": 3060.8, "PBE0": 3071.0, "ωB97M-V": 3074.4, "Hartree–Fock": 3080.0, "ZBL": 3043.9, "Kr–C": 3132.6, "Molière": 3309.7}, {"distance_Å": 0.4, "r²SCAN": 2209.7, "LDA": 2198.9, "PBE0": 2208.2, "ωB97M-V": 2211.1, "Hartree–Fock": 2217.2, "MP2": 2214.8, "CCSD(T)": 2215.2, "ZBL": 2144.7, "Kr–C": 2220.6, "Molière": 2436.7}, {"distance_Å": 0.45, "r²SCAN": 1626.0, "LDA": 1616.2, "PBE0": 1625.1, "ωB97M-V": 1627.6, "Hartree–Fock": 1635.4, "MP2": 1631.7, "CCSD(T)": 1632.3, "ZBL": 1551.6, "Kr–C": 1612.6, "Molière": 1837.3}, {"distance_Å": 0.5, "r²SCAN": 1184.2, "LDA": 1176.8, "PBE0": 1183.4, "ωB97M-V": 1185.6, "Hartree–Fock": 1189.5, "MP2": 1186.8, "CCSD(T)": 1187.3, "ZBL": 1147.2, "Kr–C": 1194.7, "Molière": 1410.3}, {"distance_Å": 0.6, "r²SCAN": 655.5, "LDA": 650.2, "PBE0": 655.2, "ωB97M-V": 656.9, "Hartree–Fock": 659.4, "MP2": 656.5, "CCSD(T)": 657.1, "ZBL": 660.2, "Kr–C": 688.1, "Molière": 862.8}, {"distance_Å": 0.7, "r²SCAN": 397.9, "LDA": 393.8, "PBE0": 398.0, "ωB97M-V": 399.4, "Hartree–Fock": 401.9, "MP2": 398.8, "CCSD(T)": 399.4, "ZBL": 400.2, "Kr–C": 416.9, "Molière": 546.2}, {"distance_Å": 0.8, "r²SCAN": 258.7, "LDA": 254.9, "PBE0": 258.7, "ωB97M-V": 259.6, "Hartree–Fock": 263.3, "MP2": 258.9, "CCSD(T)": 259.6, "ZBL": 252.1, "Kr–C": 262.5, "Molière": 353.9}, {"distance_Å": 0.9, "r²SCAN": 172.2, "LDA": 168.9, "PBE0": 172.3, "ωB97M-V": 173.1, "Hartree–Fock": 176.9, "MP2": 172.5, "CCSD(T)": 173.3, "ZBL": 163.6, "Kr–C": 170.3, "Molière": 233.2}, {"distance_Å": 1.0, "r²SCAN": 114.9, "LDA": 112.0, "PBE0": 114.9, "ωB97M-V": 115.6, "Hartree–Fock": 119.2, "MP2": 115.0, "CCSD(T)": 115.8, "ZBL": 108.8, "Kr–C": 113.1, "Molière": 155.6}, {"distance_Å": 1.1, "r²SCAN": 75.78, "LDA": 73.27, "PBE0": 75.79, "ωB97M-V": 76.39, "Hartree–Fock": 79.63, "MP2": 75.91, "CCSD(T)": 76.55, "ZBL": 73.83, "Kr–C": 76.41, "Molière": 104.9}, {"distance_Å": 1.2, "r²SCAN": 49.58, "LDA": 47.44, "PBE0": 49.58, "ωB97M-V": 50.08, "Hartree–Fock": 52.88, "MP2": 49.69, "CCSD(T)": 50.23, "ZBL": 51.0, "Kr–C": 52.37, "Molière": 71.36}, {"distance_Å": 1.3, "r²SCAN": 32.33, "LDA": 30.49, "PBE0": 32.33, "ωB97M-V": 32.74, "Hartree–Fock": 35.16, "MP2": 32.44, "CCSD(T)": 32.88, "ZBL": 35.8, "Kr–C": 36.29, "Molière": 48.86}, {"distance_Å": 1.4, "r²SCAN": 21.09, "LDA": 19.5, "PBE0": 21.08, "ωB97M-V": 21.42, "Hartree–Fock": 23.56, "MP2": 21.2, "CCSD(T)": 21.57, "ZBL": 25.5, "Kr–C": 25.37, "Molière": 33.66}, {"distance_Å": 1.5, "r²SCAN": 13.82, "LDA": 12.39, "PBE0": 13.8, "ωB97M-V": 14.07, "Hartree–Fock": 15.99, "MP2": 13.93, "CCSD(T)": 14.22, "ZBL": 18.41, "Kr–C": 17.87, "Molière": 23.3}, {"distance_Å": 1.6, "r²SCAN": 9.121, "LDA": 7.83, "PBE0": 9.091, "ωB97M-V": 9.307, "Hartree–Fock": 11.07, "MP2": 9.225, "CCSD(T)": 9.458, "ZBL": 13.45, "Kr–C": 12.66, "Molière": 16.2}, {"distance_Å": 1.8, "r²SCAN": 4.172, "LDA": 3.064, "PBE0": 4.126, "ωB97M-V": 4.239, "Hartree–Fock": 5.778, "MP2": 4.265, "CCSD(T)": 4.391, "ZBL": 7.431, "Kr–C": 6.441, "Molière": 7.926}, {"distance_Å": 2.0, "r²SCAN": 2.204, "LDA": 1.224, "PBE0": 2.147, "ωB97M-V": 2.172, "Hartree–Fock": 3.554, "MP2": 2.285, "CCSD(T)": 2.32, "ZBL": 4.267, "Kr–C": 3.326, "Molière": 3.925}, {"distance_Å": 2.2, "r²SCAN": 1.51, "LDA": 0.636, "PBE0": 1.443, "ωB97M-V": 1.391, "Hartree–Fock": 2.633, "MP2": 1.57, "CCSD(T)": 1.523, "ZBL": 2.529, "Kr–C": 1.737, "Molière": 1.964}, {"distance_Å": 2.4, "r²SCAN": 1.007, "LDA": 0.57, "PBE0": 1.022, "ωB97M-V": 1.087, "Hartree–Fock": 1.587, "MP2": 1.112, "CCSD(T)": 1.153, "ZBL": 1.538, "Kr–C": 0.915, "Molière": 0.99}, {"distance_Å": 2.6, "r²SCAN": 0.493, "LDA": 0.175, "PBE0": 0.512, "ωB97M-V": 0.533, "Hartree–Fock": 0.885, "MP2": 0.554, "CCSD(T)": 0.582, "ZBL": 0.955, "Kr–C": 0.485, "Molière": 0.503}, {"distance_Å": 2.8, "r²SCAN": 0.228, "LDA": 0.002, "PBE0": 0.249, "ωB97M-V": 0.244, "Hartree–Fock": 0.488, "MP2": 0.259, "CCSD(T)": 0.279, "ZBL": 0.602, "Kr–C": 0.259, "Molière": 0.257}, {"distance_Å": 3.0, "r²SCAN": 0.095, "LDA": -0.062, "PBE0": 0.116, "ωB97M-V": 0.098, "Hartree–Fock": 0.267, "MP2": 0.108, "CCSD(T)": 0.121, "ZBL": 0.385, "Kr–C": 0.139, "Molière": 0.132}, {"distance_Å": 3.25, "r²SCAN": 0.022, "LDA": -0.076, "PBE0": 0.039, "ωB97M-V": 0.019, "Hartree–Fock": 0.123, "MP2": 0.023, "CCSD(T)": 0.031, "ZBL": 0.223, "Kr–C": 0.064, "Molière": 0.058}], "closest_approach": {"about": "The turning point of a head-on collision with that energy in the centre-of-mass frame, by interpolating each method's energies.", "values": [{"energy_eV": 1, "distance_Å": {"r²SCAN": 2.403, "LDA": 2.051, "PBE0": 2.409, "ωB97M-V": 2.435, "Hartree–Fock": 2.559, "MP2": 2.439, "CCSD(T)": 2.454, "ZBL": 2.58, "Kr–C": 2.372, "Molière": 2.397}, "formulas'_errors_in_%_of_r²SCAN's_distance": {"ZBL": 7.4, "Kr–C": -1.3, "Molière": -0.2}, "of_the_methods_but_Hartree–Fock": {"spread_in_%_of_r²SCAN's_distance": 16.8, "against_ZBL": "all stop the atoms closer together"}}, {"energy_eV": 3, "distance_Å": {"r²SCAN": 1.894, "LDA": 1.805, "PBE0": 1.889, "ωB97M-V": 1.896, "Hartree–Fock": 2.116, "MP2": 1.904, "CCSD(T)": 1.912, "ZBL": 2.133, "Kr–C": 2.032, "Molière": 2.077}, "formulas'_errors_in_%_of_r²SCAN's_distance": {"ZBL": 12.6, "Kr–C": 7.2, "Molière": 9.7}, "of_the_methods_but_Hartree–Fock": {"spread_in_%_of_r²SCAN's_distance": 5.7, "against_ZBL": "all stop the atoms closer together"}}, {"energy_eV": 10, "distance_Å": {"r²SCAN": 1.578, "LDA": 1.547, "PBE0": 1.577, "ωB97M-V": 1.582, "Hartree–Fock": 1.629, "MP2": 1.58, "CCSD(T)": 1.586, "ZBL": 1.698, "Kr–C": 1.669, "Molière": 1.735}, "formulas'_errors_in_%_of_r²SCAN's_distance": {"ZBL": 7.6, "Kr–C": 5.8, "Molière": 10.0}, "of_the_methods_but_Hartree–Fock": {"spread_in_%_of_r²SCAN's_distance": 2.5, "against_ZBL": "all stop the atoms closer together"}}, {"energy_eV": 30, "distance_Å": {"r²SCAN": 1.317, "LDA": 1.304, "PBE0": 1.317, "ωB97M-V": 1.321, "Hartree–Fock": 1.339, "MP2": 1.318, "CCSD(T)": 1.322, "ZBL": 1.352, "Kr–C": 1.353, "Molière": 1.431}, "formulas'_errors_in_%_of_r²SCAN's_distance": {"ZBL": 2.6, "Kr–C": 2.7, "Molière": 8.6}, "of_the_methods_but_Hartree–Fock": {"spread_in_%_of_r²SCAN's_distance": 1.4, "against_ZBL": "all stop the atoms closer together"}}, {"energy_eV": 100, "distance_Å": {"r²SCAN": 1.034, "LDA": 1.027, "PBE0": 1.034, "ωB97M-V": 1.035, "Hartree–Fock": 1.044, "MP2": 1.034, "CCSD(T)": 1.036, "ZBL": 1.021, "Kr–C": 1.031, "Molière": 1.112}, "formulas'_errors_in_%_of_r²SCAN's_distance": {"ZBL": -1.2, "Kr–C": -0.3, "Molière": 7.6}, "of_the_methods_but_Hartree–Fock": {"spread_in_%_of_r²SCAN's_distance": 0.8, "against_ZBL": "all stop the atoms farther apart"}}, {"energy_eV": 300, "distance_Å": {"r²SCAN": 0.765, "LDA": 0.762, "PBE0": 0.765, "ωB97M-V": 0.765, "Hartree–Fock": 0.768, "MP2": 0.765, "CCSD(T)": 0.765, "ZBL": 0.762, "Kr–C": 0.77, "Molière": 0.839}, "formulas'_errors_in_%_of_r²SCAN's_distance": {"ZBL": -0.4, "Kr–C": 0.8, "Molière": 9.8}, "of_the_methods_but_Hartree–Fock": {"spread_in_%_of_r²SCAN's_distance": 0.5, "against_ZBL": "they disagree on the sign"}}, {"energy_eV": 1000, "distance_Å": {"r²SCAN": 0.527, "LDA": 0.526, "PBE0": 0.527, "ωB97M-V": 0.528, "Hartree–Fock": 0.528, "MP2": 0.528, "CCSD(T)": 0.528, "ZBL": 0.524, "Kr–C": 0.531, "Molière": 0.569}, "formulas'_errors_in_%_of_r²SCAN's_distance": {"ZBL": -0.7, "Kr–C": 0.7, "Molière": 7.9}, "of_the_methods_but_Hartree–Fock": {"spread_in_%_of_r²SCAN's_distance": 0.3, "against_ZBL": "all stop the atoms farther apart"}}, {"energy_eV": 3000, "distance_Å": {"r²SCAN": 0.3534, "LDA": 0.3529, "PBE0": 0.3533, "ωB97M-V": 0.3535, "Hartree–Fock": 0.3538, "ZBL": 0.352, "Kr–C": 0.3561, "Molière": 0.3655}, "formulas'_errors_in_%_of_r²SCAN's_distance": {"ZBL": -0.4, "Kr–C": 0.7, "Molière": 3.4}, "of_the_methods_but_Hartree–Fock": {"spread_in_%_of_r²SCAN's_distance": 0.2, "against_ZBL": "all stop the atoms farther apart"}}]}, "momentum_transfer_cross_section": {"about": "The classical scattering integral of 1 − cos θ over the impact area, at that energy in the centre-of-mass frame, by our own quadrature. A calculated curve counts only where it's positive, so the pair's attraction is left out. The nuclear stopping is the energy that the moving atom loses to one at rest, integrated over the impact area, and so is that area times half its loss in a head-on collision. It's for the elements' mean masses, and leaves out electronic stopping.", "values": [{"energy_eV": 100, "area_Å²": {"r²SCAN": 3.91, "LDA": 3.87, "PBE0": 3.91, "ωB97M-V": 3.93, "Hartree–Fock": 3.99, "MP2": 3.92, "CCSD(T)": 3.93, "ZBL": 3.9, "Kr–C": 3.97, "Molière": 4.56}, "formulas'_errors_in_%_of_r²SCAN's_area": {"ZBL": -0.4, "Kr–C": 1.4, "Molière": 16.5}, "nuclear_stopping": {"Ar on Se": {"energy_in_the_laboratory_eV": 151, "eV_Å²": {"r²SCAN": 263.0, "ZBL": 262.0}}, "Se on Ar": {"energy_in_the_laboratory_eV": 298, "eV_Å²": {"r²SCAN": 520.0, "ZBL": 518.0}}}}, {"energy_eV": 300, "area_Å²": {"r²SCAN": 2.3, "LDA": 2.28, "PBE0": 2.3, "ωB97M-V": 2.31, "Hartree–Fock": 2.33, "MP2": 2.3, "CCSD(T)": 2.31, "ZBL": 2.24, "Kr–C": 2.29, "Molière": 2.71}, "formulas'_errors_in_%_of_r²SCAN's_area": {"ZBL": -2.8, "Kr–C": -0.5, "Molière": 17.7}, "nuclear_stopping": {"Ar on Se": {"energy_in_the_laboratory_eV": 452, "eV_Å²": {"r²SCAN": 464.0, "ZBL": 451.0}}, "Se on Ar": {"energy_in_the_laboratory_eV": 893, "eV_Å²": {"r²SCAN": 918.0, "ZBL": 892.0}}}}, {"energy_eV": 1000, "area_Å²": {"r²SCAN": 1.11, "LDA": 1.11, "PBE0": 1.11, "ωB97M-V": 1.11, "Hartree–Fock": 1.12, "MP2": 1.11, "CCSD(T)": 1.11, "ZBL": 1.11, "Kr–C": 1.14, "Molière": 1.34}, "formulas'_errors_in_%_of_r²SCAN's_area": {"ZBL": -0.3, "Kr–C": 2.4, "Molière": 20.2}, "nuclear_stopping": {"Ar on Se": {"energy_in_the_laboratory_eV": 1506, "eV_Å²": {"r²SCAN": 748.0, "ZBL": 745.0}}, "Se on Ar": {"energy_in_the_laboratory_eV": 2977, "eV_Å²": {"r²SCAN": 1480.0, "ZBL": 1470.0}}}}, {"energy_eV": 3000, "area_Å²": {"r²SCAN": 0.539, "LDA": 0.537, "PBE0": 0.539, "ωB97M-V": 0.539, "Hartree–Fock": 0.54, "ZBL": 0.527, "Kr–C": 0.542, "Molière": 0.598}, "formulas'_errors_in_%_of_r²SCAN's_area": {"ZBL": -2.1, "Kr–C": 0.5, "Molière": 11.1}, "nuclear_stopping": {"Ar on Se": {"energy_in_the_laboratory_eV": 4518, "eV_Å²": {"r²SCAN": 1090.0, "ZBL": 1060.0}}, "Se on Ar": {"energy_in_the_laboratory_eV": 8931, "eV_Å²": {"r²SCAN": 2150.0, "ZBL": 2100.0}}}}]}, "electronic_states": {"about": "In r²SCAN. The screening is the energy as a share of the bare nuclei's repulsion. The spin is the excess of electrons with one spin over those with the other, or 2S. Where S² is well over S(S + 1), the determinant mixes several spin states, and its spin needn't be the true ground state's. Other methods' spins are given where their lowest configuration's differs. A dipole is positive if the second atom's end is. The next configuration's energy is over the lowest's, and is given only where one that was run lies within 1 eV. It has to differ in its numbers of σ, π, δ or φ electrons, or of doubly filled orbitals.", "values": [{"distance_Å": 0.2, "screening": 0.256, "electrons": "21 σ, 24 π, 7 δ", "spin": 2, "S²": 2.0, "highest_filled_level_eV": -4.44, "dipole_D": -0.76, "starts_tried": 13}, {"distance_Å": 0.25, "screening": 0.196, "electrons": "22 σ, 24 π, 6 δ", "spin": 2, "S²": 2.01, "highest_filled_level_eV": -4.8, "dipole_D": -0.88, "next_configuration_eV": 0.07, "starts_tried": 16}, {"distance_Å": 0.3, "screening": 0.153, "electrons": "22 σ, 24 π, 6 δ", "spin": 2, "S²": 2.01, "highest_filled_level_eV": -5.6, "dipole_D": -2.85, "next_configuration_eV": 0.96, "starts_tried": 17}, {"distance_Å": 0.35, "screening": 0.122, "electrons": "22 σ, 24 π, 6 δ", "spin": 2, "S²": 2.0, "highest_filled_level_eV": -5.51, "dipole_D": -3.8, "next_configuration_eV": 0.97, "starts_tried": 14}, {"distance_Å": 0.4, "screening": 0.1, "electrons": "22 σ, 24 π, 6 δ", "spin": 2, "S²": 2.0, "highest_filled_level_eV": -4.43, "dipole_D": -4.21, "next_configuration_eV": 0.38, "starts_tried": 18}, {"distance_Å": 0.45, "screening": 0.083, "electrons": "22 σ, 23 π, 7 δ", "spin": 2, "S²": 2.01, "highest_filled_level_eV": -3.24, "dipole_D": -3.2, "next_configuration_eV": 0.08, "starts_tried": 19}, {"distance_Å": 0.5, "screening": 0.0672, "electrons": "24 σ, 22 π, 6 δ", "spin": 4, "S²": 6.01, "highest_filled_level_eV": -3.94, "dipole_D": -0.24, "starts_tried": 21}, {"distance_Å": 0.6, "screening": 0.0446, "electrons": "24 σ, 22 π, 6 δ", "spin": 4, "S²": 6.01, "highest_filled_level_eV": -3.92, "dipole_D": -0.69, "starts_tried": 19}, {"distance_Å": 0.7, "screening": 0.0316, "electrons": "24 σ, 22 π, 6 δ", "spin": 4, "S²": 6.01, "highest_filled_level_eV": -3.37, "dipole_D": -0.61, "next_configuration_eV": 0.85, "starts_tried": 17}, {"distance_Å": 0.8, "screening": 0.0235, "electrons": "24 σ, 24 π, 4 δ", "spin": 0, "S²": 0.0, "highest_filled_level_eV": -3.86, "dipole_D": -2.29, "spin_in_other_methods": {"Hartree–Fock": 2}, "next_configuration_eV": 0.24, "starts_tried": 12}, {"distance_Å": 0.9, "screening": 0.0176, "electrons": "24 σ, 24 π, 4 δ", "spin": 0, "S²": 0.0, "highest_filled_level_eV": -3.95, "dipole_D": -2.38, "starts_tried": 11}, {"distance_Å": 1.0, "screening": 0.013, "electrons": "24 σ, 24 π, 4 δ", "spin": 0, "S²": 0.0, "highest_filled_level_eV": -4.04, "dipole_D": -2.58, "starts_tried": 7}, {"distance_Å": 1.1, "screening": 0.00946, "electrons": "24 σ, 24 π, 4 δ", "spin": 0, "S²": 0.0, "highest_filled_level_eV": -4.18, "dipole_D": -2.78, "starts_tried": 5}, {"distance_Å": 1.2, "screening": 0.00675, "electrons": "24 σ, 24 π, 4 δ", "spin": 0, "S²": 0.0, "highest_filled_level_eV": -4.36, "dipole_D": -2.93, "starts_tried": 5}, {"distance_Å": 1.3, "screening": 0.00477, "electrons": "24 σ, 24 π, 4 δ", "spin": 0, "S²": 0.0, "highest_filled_level_eV": -4.55, "dipole_D": -3.06, "starts_tried": 5}, {"distance_Å": 1.4, "screening": 0.00335, "electrons": "24 σ, 24 π, 4 δ", "spin": 0, "S²": 0.0, "highest_filled_level_eV": -4.74, "dipole_D": -3.16, "starts_tried": 5}, {"distance_Å": 1.5, "screening": 0.00235, "electrons": "24 σ, 24 π, 4 δ", "spin": 0, "S²": 0.0, "highest_filled_level_eV": -4.92, "dipole_D": -3.22, "starts_tried": 5}, {"distance_Å": 1.6, "screening": 0.00166, "electrons": "24 σ, 24 π, 4 δ", "spin": 0, "S²": 0.0, "highest_filled_level_eV": -5.07, "dipole_D": -3.24, "starts_tried": 5}, {"distance_Å": 1.8, "screening": 0.000852, "electrons": "24 σ, 24 π, 4 δ", "spin": 0, "S²": 0.0, "highest_filled_level_eV": -5.3, "dipole_D": -3.16, "starts_tried": 7}, {"distance_Å": 2.0, "screening": 0.0005, "electrons": "24 σ, 24 π, 4 δ", "spin": 0, "S²": 0.0, "highest_filled_level_eV": -5.48, "dipole_D": -2.93, "starts_tried": 7}, {"distance_Å": 2.2, "screening": 0.000377, "electrons": "24 σ, 24 π, 4 δ", "spin": 0, "S²": 0.0, "highest_filled_level_eV": -5.64, "dipole_D": -2.6, "next_configuration_eV": 0.48, "starts_tried": 8}, {"distance_Å": 2.4, "screening": 0.000274, "electrons": "25 σ, 23 π, 4 δ", "spin": 2, "S²": 2.01, "highest_filled_level_eV": -5.6, "dipole_D": -1.49, "spin_in_other_methods": {"LDA": 0}, "next_configuration_eV": 0.34, "starts_tried": 11}, {"distance_Å": 2.6, "screening": 0.000145, "electrons": "25 σ, 23 π, 4 δ", "spin": 2, "S²": 2.01, "highest_filled_level_eV": -5.7, "dipole_D": -1.07, "next_configuration_eV": 0.78, "starts_tried": 11}, {"distance_Å": 2.8, "screening": 7.23e-05, "electrons": "25 σ, 23 π, 4 δ", "spin": 2, "S²": 2.01, "highest_filled_level_eV": -5.79, "dipole_D": -0.74, "next_configuration_eV": 0.46, "starts_tried": 11}, {"distance_Å": 3.0, "screening": 3.22e-05, "electrons": "25 σ, 23 π, 4 δ", "spin": 2, "S²": 2.01, "highest_filled_level_eV": -5.85, "dipole_D": -0.5, "next_configuration_eV": 0.27, "starts_tried": 11}, {"distance_Å": 3.25, "screening": 7.96e-06, "electrons": "25 σ, 23 π, 4 δ", "spin": 2, "S²": 2.01, "highest_filled_level_eV": -5.91, "dipole_D": -0.3, "next_configuration_eV": 0.13, "starts_tried": 11}]}, "convergence_with_the_basis": [{"distance_Å": 0.35, "r²SCAN_eV": {"double_zeta": 3100.3, "triple_zeta": 3073.0, "quadruple_zeta": 3070.2}, "triple_over_quadruple_in_%": 0.1}, {"distance_Å": 0.8, "r²SCAN_eV": {"double_zeta": 261.2, "triple_zeta": 258.7, "quadruple_zeta": 258.2}, "triple_over_quadruple_in_%": 0.2}, {"distance_Å": 1.3, "r²SCAN_eV": {"double_zeta": 32.84, "triple_zeta": 32.33, "quadruple_zeta": 32.26}, "triple_over_quadruple_in_%": 0.2}, {"distance_Å": 2.0, "r²SCAN_eV": {"double_zeta": 2.26, "triple_zeta": 2.204, "quadruple_zeta": 2.188}, "triple_over_quadruple_in_%": 0.7}], "against_VASP": {"about": "How close VASP's PAW files can come. These are other runs than those above: r²SCAN without spin and with Fermi smearing of 0.3 eV, for the pair and its atoms, so that both codes treat spin and occupations alike. The values are free energies. VASP had its PBE-made files, a cubic box of 11 Å and the stated cutoff. Its error is against PySCF with all electrons, and includes those of its frozen cores, its overlapping spheres, its cutoff and its box, and that of PySCF's basis. The box's reached 3.5% in tests with Cs, at 3 eV. VASP's error is given as a percentage only where the all-electron repulsion is over 3 eV. A null is a run that didn't converge or finish, as VASP's may not where its spheres overlap far.", "values": [{"distance_Å": 0.8, "all_electrons_eV": 258.2, "VASP_eV": {"Ar and Se at 400 eV": 275.8, "Ar_GW and Se_sv_GW at 900 eV": 277.4}, "error_in_%": {"Ar and Se at 400 eV": 6.8, "Ar_GW and Se_sv_GW at 900 eV": 7.4}}, {"distance_Å": 0.9, "all_electrons_eV": 172.0, "VASP_eV": {"Ar and Se at 400 eV": 190.5, "Ar_GW and Se_sv_GW at 900 eV": 173.3}, "error_in_%": {"Ar and Se at 400 eV": 10.8, "Ar_GW and Se_sv_GW at 900 eV": 0.8}}, {"distance_Å": 1.0, "all_electrons_eV": 114.7, "VASP_eV": {"Ar and Se at 400 eV": 126.4, "Ar_GW and Se_sv_GW at 900 eV": 112.8}, "error_in_%": {"Ar and Se at 400 eV": 10.3, "Ar_GW and Se_sv_GW at 900 eV": -1.6}}, {"distance_Å": 1.1, "all_electrons_eV": 75.58, "VASP_eV": {"Ar and Se at 400 eV": 81.64, "Ar_GW and Se_sv_GW at 900 eV": 75.37}, "error_in_%": {"Ar and Se at 400 eV": 8.0, "Ar_GW and Se_sv_GW at 900 eV": -0.3}}, {"distance_Å": 1.2, "all_electrons_eV": 49.37, "VASP_eV": {"Ar and Se at 400 eV": 52.09, "Ar_GW and Se_sv_GW at 900 eV": 50.51}, "error_in_%": {"Ar and Se at 400 eV": 5.5, "Ar_GW and Se_sv_GW at 900 eV": 2.3}}, {"distance_Å": 1.3, "all_electrons_eV": 32.13, "VASP_eV": {"Ar and Se at 400 eV": 33.25, "Ar_GW and Se_sv_GW at 900 eV": 33.39}, "error_in_%": {"Ar and Se at 400 eV": 3.5, "Ar_GW and Se_sv_GW at 900 eV": 3.9}}, {"distance_Å": 1.4, "all_electrons_eV": 20.89, "VASP_eV": {"Ar and Se at 400 eV": 21.39, "Ar_GW and Se_sv_GW at 900 eV": 21.7}, "error_in_%": {"Ar and Se at 400 eV": 2.4, "Ar_GW and Se_sv_GW at 900 eV": 3.9}}, {"distance_Å": 1.5, "all_electrons_eV": 13.62, "VASP_eV": {"Ar and Se at 400 eV": 13.88, "Ar_GW and Se_sv_GW at 900 eV": 13.95}, "error_in_%": {"Ar and Se at 400 eV": 1.9, "Ar_GW and Se_sv_GW at 900 eV": 2.5}}, {"distance_Å": 1.6, "all_electrons_eV": 8.922, "VASP_eV": {"Ar and Se at 400 eV": 9.067, "Ar_GW and Se_sv_GW at 900 eV": 8.999}, "error_in_%": {"Ar and Se at 400 eV": 1.6, "Ar_GW and Se_sv_GW at 900 eV": 0.9}}, {"distance_Å": 1.8, "all_electrons_eV": 3.97, "VASP_eV": {"Ar and Se at 400 eV": 4.0, "Ar_GW and Se_sv_GW at 900 eV": 3.951}, "error_in_%": {"Ar and Se at 400 eV": 0.7, "Ar_GW and Se_sv_GW at 900 eV": -0.5}}, {"distance_Å": 2.0, "all_electrons_eV": 1.978, "VASP_eV": {"Ar and Se at 400 eV": 1.983, "Ar_GW and Se_sv_GW at 900 eV": 1.961}}, {"distance_Å": 2.2, "all_electrons_eV": 1.162, "VASP_eV": {"Ar and Se at 400 eV": 1.166, "Ar_GW and Se_sv_GW at 900 eV": 1.15}}]}, "run_times": ["a free atom's levels in PySCF, in r²SCAN and then Hartree–Fock, to choose its frozen core, 2 runs (1 atoms): 3 to 7 s each on 16 vCPUs (AMD EPYC).", "all-electron runs of a free atom in PySCF: a search of its configurations in r²SCAN, and then LDA, PBE0, ωB97M-V, Hartree–Fock, MP2 and CCSD(T), 2 runs (1 atoms): 6 to 25 s each on 16 vCPUs (AMD EPYC, Intel Xeon).", "all-electron runs of the pair at each distance in PySCF: a search of its configurations in r²SCAN, and then LDA, PBE0, ωB97M-V, Hartree–Fock, MP2 and CCSD(T) (2 atoms): 954 s on 32 vCPUs (Intel Xeon).", "a search of the pair's configurations, in all-electron Hartree–Fock in PySCF (2 atoms): 202 s on 16 vCPUs (AMD EPYC).", "all-electron r²SCAN single points without spin in PySCF, of the pair and its atoms (2 atoms): 38 s on 16 vCPUs (AMD EPYC)."]}